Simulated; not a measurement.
{"formula": "K4TlY3O8", "space_group": "R-3m", "property": "electric field gradients and quadrupole couplings", "method": {"name": "r²SCAN", "program": "dft", "known_error": "In our tests on 74 crystals, 83 quadrupole couplings of various elements lay typically 10% from the measured ones, and within 25% four times in five, though small ones can be far off."}, "notes": ["The gradients are for atoms at rest. Vzz is the tensor's principal value of largest size. A coupling is the size of eQVzz/h, for the isotope's tabulated quadrupole moment Q (Stone, IAEA, INDC(NDS)-0833, 2021). A site's number counts its element's sites in the structure's order.", "Spin–orbit coupling is left out, which can move the gradients at and beside Tl. In our tests it moved some heavy elements' by next to nothing, and Bi's in Bi₂Se₃ by over half.", "We haven't compared a gradient at Tl with measurement, so the known error doesn't cover it.", "The remaining notes are on the crystal's structure and ground state.", "The gap in r²SCAN is typically 20 to 30% too narrow, by our tests."], "values": {"sites": {"K1": {"Vzz_1e21_V_per_m2": -3.77, "asymmetry": 0.0, "Vzz_axis": "along c", "isotope": "39K", "quadrupole_coupling_size_MHz": 5.5, "highest_NQR_line_MHz": 2.75}, "K2": {"Vzz_1e21_V_per_m2": -4.01, "asymmetry": 0.09, "Vzz_axis": "along c", "isotope": "39K", "quadrupole_coupling_size_MHz": 5.85, "highest_NQR_line_MHz": 2.93}, "Tl": {"Vzz_1e21_V_per_m2": 10.5, "asymmetry": 0.0}, "Y": {"Vzz_1e21_V_per_m2": 7.44, "asymmetry": 0.31}, "O1": {"Vzz_1e21_V_per_m2": 0.24, "asymmetry": 0.0, "isotope": "17O", "quadrupole_coupling_size_MHz": 0.15, "highest_NQR_line_MHz": 0.045}, "O2": {"Vzz_1e21_V_per_m2": 6.12, "asymmetry": 0.01, "isotope": "17O", "quadrupole_coupling_size_MHz": 3.79, "highest_NQR_line_MHz": 1.14}}}, "structure": {"cell": {"a": 6.896, "c": 18.605}, "sites": [["K", "3a", 0, 0, 0], ["K", "9e", 0.5, 0, 0], ["Tl", "3b", 0, 0, 0.5], ["Y", "9d", 0.5, 0, 0.5], ["O", "6c", 0, 0, 0.2281], ["O", "18h", 0.1635, 0.8365, 0.1025]], "relaxed_in": "r²SCAN", "starting_structure": "a calculated one from the Alexandria database"}, "ground_state": {"method": "r²SCAN", "program": "dft", "energy_above_hull_meV_per_atom": 16, "magnetic_order": "none"}, "run_times": {"this_property": ["r²SCAN single point with electric field gradients (16 atoms, 196 k-points): 21 s on 4 vCPUs (Intel Xeon)."]}}